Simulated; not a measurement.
{"formula": "YScSi4CN6", "space_group": "P6_3mc", "property": "band gap under pressure", "method": {"name": "r²SCAN, from cells of slightly less and more volume with the shape and atoms relaxed, at 0 K", "program": "dft", "known_error": "In our tests of r²SCAN on nine mostly stiff crystals without moments, the gap's dE/d ln V was on average 1.0 eV from the measured one and its dE/dP 7 meV per GPa, though a soft crystal's error per GPa can be many times that."}, "notes": ["The remaining notes are on the crystal's structure and ground state.", "The gap in r²SCAN is typically 20 to 30% too narrow, by our tests."], "caution": "Some of these results are doubtful; see the notes after them.", "values": {"gap_slope_with_pressure_meV_per_GPa": 1.1, "gap_slope_with_log_volume_eV": -0.21, "least_direct_gap_slope_with_log_volume_eV": -0.21, "hydrostatic_bulk_modulus_GPa": 185}, "structure": {"cell": {"a": 5.858, "c": 9.842}, "sites": [["Y", "2b", "1/3", "2/3", 0], ["Sc", "2b", "1/3", "2/3", 0.3353], ["Si", "2a", 0, 0, 0.3983], ["Si", "6c", 0.1692, 0.8308, 0.6388], ["C", "2a", 0, 0, 0.2106], ["N", "6c", 0.1587, 0.8413, 0.4619], ["N", "6c", 0.4979, 0.5021, 0.6849]], "relaxed_in": "r²SCAN", "starting_structure": "a calculated one from the Open Quantum Materials Database"}, "ground_state": {"method": "r²SCAN", "program": "dft", "energy_above_hull_meV_per_atom": 36, "band_gap_eV": 2.72, "magnetic_order": "none"}, "notes_on_the_results": {"notes": ["With 2% less and more volume (steps of 0.02 in ln V), and the shape and atoms relaxed, the pressure changes by +3.87 and −3.54 GPa, which is a bulk modulus of 185 GPa. Each 1% of volume changes a by 0.31% and c by 0.39%.", "The r²SCAN gap changes by +4 meV when squeezed and by −4 meV when stretched, so dE/d ln V is −0.21 eV and dE/dP is 1.1 meV per GPa.", "The gap stays direct, so the least direct gap has nearly the same slope.", "A small strain leads to a lower energy, so the structure may be unstable, and these results are for it with its symmetry kept.", "A slope of under 1 eV in the volume is within the method's error, so even its sign is unsure."]}, "run_times": {"this_property": ["r²SCAN relaxation in a fixed cell, 5 runs (26 atoms, 196 k-points): from 10 s (3 steps) to 21 s (5 steps) on 16 vCPUs (AMD EPYC), summing to 78 s.", "r²SCAN single point with band energies, 3 runs (26 atoms, 48 k-points, bands at 34 k-points): 8 to 9 s each on 16 vCPUs (AMD EPYC), summing to 26 s.", "Together these used 28 vCPU-minutes."]}}